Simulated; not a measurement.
{"material": "amorphous SiO₂/largely crystalline HfO₂ with an oxide layer of 75% Po and 25% In", "family": "dipole layers between amorphous silica and largely crystalline hafnia", "design": {"dopant": "Po", "codopant": "In", "share": 25}, "added_cations_1e14_per_cm2": {"In": 1.81, "Po": 5.44}, "method": "Learned potentials made this structure. NEP89 quenched the two films, and PET-MAD relaxed them, and then, with every mass set to 25 u, melted the middle of the stack at 5000 K, held it at 3200 K for 4.5 ps, cooled it to 1400 K in 9 ps and then to 100 K, and relaxed it. r²SCAN at 500 eV (PAW, Γ point, dipole correction) then relaxed it for up to 12 steps, towards 0.12 eV/Å. Atoms tagged 0 stayed where the potentials put them, and those tagged 2 moved as one body. The undoped stacks' and crystalline oxides' values were calculated beforehand in the DFT code, with the same PAW files. A threshold shift is the vacuum step of a blank, which is the same stack with a layer of HfO₂, less this stack's.", "check_against_measurements": "This method missed its check: for six elements, differences between mean shifts were 0.32 V off, where 0.25 was allowed and predicting no change gives 0.44. That supports a large change's direction, and not its size. The other quantities are unchecked. No measured shift was compared for In. No measured shift was compared for Po.", "limits": "There is no silicon channel, gate metal or fixed charge, and the layer was put at the interface by hand. The potentials have no explicit long-range electrostatics. PET-MAD's energies favour large dipoles more than r²SCAN's do, so it probably exaggerates differences between layers. The slab's free faces can set its gap. The melt's height is fixed by an assumed volume for each oxide, which the added thickness mostly repeats.", "note": "This is one small glass. Its step scatters from glass to glass by 0.6 to 1.2 V, depending on the layer, so only the mean of many is a prediction. A state's shares are as the DFT code divides it among the atoms, and another division would give other shares.", "zero_of_the_shifts": "The blank only adds HfO₂ to HfO₂, which should shift nothing, yet its vacuum step lies 0.26 ± 0.05 V from that of the stack with no layer, for an unknown cause. So the zero of these shifts is unsure by about that much, and those from the blank were mostly more negative than the measured ones.", "threshold_shift_of_all_cells_V": {"mean": -0.716, "standard_error": 0.068, "cells": 125, "mean_from_the_stack_with_no_layer": -0.455}, "r2SCAN": {"vacuum_step_hafnia_less_silica_eV": -0.549, "slab_gap_eV": 2.961, "highest_filled_state_shares": {"O": 0.96, "Si": 0.0, "Hf": 0.04, "Po": 0.0, "In": 0.0}, "lowest_empty_state_shares": {"O": 0.49, "Si": 0.03, "Hf": 0.01, "Po": 0.46, "In": 0.0}, "threshold_shift_V": -0.816, "largest_force_left_eV_per_angstrom": 0.3, "dopants": {"In": {"effective_coordination_number": 5.41, "oxygen_bond_angstrom": 2.156, "share_of_its_oxygens_on_Si": 0.09, "share_of_its_oxygens_on_Hf": 0.64}, "Po": {"effective_coordination_number": 3.6, "oxygen_bond_angstrom": 2.081, "share_of_its_oxygens_on_Si": 0.43, "share_of_its_oxygens_on_Hf": 0.43}}, "Si_O_Si_bridges": 43, "oxygens_on_one_Si": 10, "O_O_bonds": 0}, "structure_from_the_learned_potentials": {"cell_angstrom": [10.5, 10.5, 30.0], "elements": "O O O O O Si Si O Si Si Si Si O O O O O O Si O O O Si O Si Si O Si Si O O O O O O Si O O O O Si O O O O Si Si Si O O O Si Si Si O O O O O O O Si O O O Si O O Si Si O O Hf O O O Hf Hf O O O O Hf O O Hf O O Hf O Hf O O O Hf O O O O O Hf Hf O O O O O O O Hf O O O O O O O Hf Hf Hf Hf O O O O O Hf O O Hf Hf O O Hf Hf O O Hf Hf O Hf Hf O O Po O O O O O Po O O In O O O Po Po O O O Po In O O Po", "tags": "00011101110100101100001110110011101000110001010010101100001001111000111112211211212111211122221112222112222221121112112221112222221211211211122111111111111111111111111", "positions_angstrom": [[0.65, 7.372, 8.927], [7.923, 1.244, 9.156], [8.606, 9.774, 6.143], [2.63, 2.856, 13.572], [2.435, 9.727, 11.74], [8.035, 6.682, 10.242], [7.054, 9.508, 6.586], [6.35, 2.208, 17.028], [7.952, 2.82, 9.522], [5.462, 6.638, 12.174], [3.577, 5.791, 7.518], [1.926, 9.568, 13.31], [9.646, 9.429, 8.451], [1.666, 3.479, 5.591], [8.82, 8.075, 10.382], [0.365, 2.667, 7.689], [9.101, 2.954, 10.635], [1.45, 6.141, 11.109], [6.63, 6.561, 7.321], [2.725, 1.775, 7.212], [2.504, 6.864, 6.919], [7.392, 6.573, 8.766], [2.723, 2.62, 11.966], [1.56, 1.586, 11.475], [9.61, 0.623, 13.991], [6.426, 0.661, 8.893], [5.644, 0.546, 10.287], [9.226, 3.283, 12.205], [10.016, 9.482, 6.882], [9.395, 3.806, 5.818], [9.249, 5.636, 10.578], [6.78, 6.658, 11.238], [5.104, 8.037, 12.87], [0.58, 0.2, 6.699], [6.574, 1.514, 12.559], [1.262, 1.297, 7.702], [8.175, 3.65, 8.131], [7.003, 2.709, 5.892], [6.495, 3.052, 10.32], [4.182, 6.031, 11.331], [0.353, 3.848, 6.542], [1.536, 0.612, 9.131], [5.041, 6.431, 7.61], [4.218, 2.129, 11.634], [3.737, 4.37, 6.772], [7.323, 4.917, 14.025], [5.783, 1.675, 6.201], [3.136, 2.977, 6.207], [9.474, 1.949, 13.081], [4.432, 2.27, 5.474], [2.981, 10.445, 14.176], [7.929, 3.869, 6.545], [2.831, 5.442, 10.598], [1.493, 0.148, 10.716], [6.676, 9.743, 8.158], [6.801, 7.912, 6.416], [5.627, 1.62, 7.836], [6.175, 0.134, 5.759], [5.99, 5.723, 13.477], [0.434, 5.36, 7.159], [0.163, 8.031, 6.466], [10.175, 8.541, 9.649], [0.264, 9.595, 10.712], [7.946, 4.102, 12.763], [1.705, 8.112, 14.015], [0.928, 6.899, 7.372], [2.892, 5.455, 8.949], [7.207, 5.324, 6.434], [5.736, 1.903, 11.23], [10.481, 5.761, 11.698], [2.605, 3.922, 11.055], [6.858, 3.853, 15.13], [10.28, 7.942, 19.077], [1.497, 0.193, 22.513], [10.241, 8.298, 24.523], [4.765, 9.312, 18.273], [6.753, 8.185, 18.464], [3.244, 1.609, 22.997], [5.112, 6.863, 19.043], [3.309, 4.1, 20.668], [6.745, 0.24, 24.468], [1.6, 3.874, 18.782], [10.242, 6.858, 23.0], [8.4, 6.7, 18.803], [9.79, 1.091, 15.543], [8.337, 5.426, 20.324], [4.992, 7.972, 22.709], [3.209, 1.382, 20.916], [1.525, 10.428, 20.39], [6.733, 6.502, 20.998], [4.993, 9.446, 24.098], [8.504, 5.444, 22.514], [3.243, 0.24, 24.469], [8.49, 7.97, 22.712], [3.22, 2.609, 19.283], [6.301, 7.164, 16.622], [9.465, 3.82, 17.531], [6.739, 8.298, 24.526], [4.993, 2.724, 22.706], [6.745, 5.489, 24.469], [4.993, 4.195, 24.097], [1.48, 5.252, 20.386], [10.227, 1.432, 20.855], [10.246, 5.489, 24.473], [3.243, 5.49, 24.471], [3.244, 8.3, 24.524], [8.504, 0.192, 22.514], [1.496, 5.442, 22.514], [10.245, 0.238, 24.471], [3.272, 7.929, 19.058], [1.522, 9.04, 18.85], [8.494, 2.721, 22.711], [3.156, 6.644, 20.772], [3.359, 9.369, 20.545], [6.989, 9.843, 17.173], [1.493, 7.971, 22.713], [3.201, 7.225, 16.986], [10.356, 2.614, 19.086], [3.242, 6.86, 22.998], [6.741, 6.86, 23.0], [1.494, 9.445, 24.099], [1.523, 6.471, 18.741], [4.759, 1.323, 18.875], [3.624, 1.603, 16.481], [4.998, 0.197, 22.513], [10.245, 3.048, 24.521], [8.494, 9.444, 24.099], [6.742, 3.05, 24.522], [1.496, 2.721, 22.709], [1.496, 4.194, 24.098], [8.479, 0.083, 20.358], [3.246, 3.049, 24.523], [1.515, 3.592, 16.091], [5.06, 5.338, 20.334], [6.742, 1.611, 22.998], [10.308, 6.657, 20.774], [4.391, 5.07, 15.929], [8.497, 4.194, 24.098], [5.077, 0.041, 20.395], [6.795, 1.231, 20.904], [5.331, 0.5, 17.02], [10.245, 1.608, 22.997], [4.994, 5.445, 22.512], [10.046, 4.155, 20.331], [4.643, 7.085, 15.52], [4.325, 4.17, 18.357], [1.524, 1.376, 18.916], [6.642, 9.288, 20.219], [10.043, 6.87, 12.75], [8.37, 10.065, 13.957], [6.371, 10.012, 13.262], [0.444, 10.316, 13.505], [8.649, 9.144, 18.843], [2.458, 5.188, 17.147], [10.093, 8.485, 16.814], [0.021, 4.261, 12.389], [10.27, 9.373, 20.62], [9.991, 4.097, 15.636], [10.235, 7.571, 14.761], [0.563, 5.922, 15.73], [8.516, 5.77, 14.795], [6.751, 4.328, 19.7], [2.151, 1.628, 15.17], [9.002, 10.306, 17.01], [5.567, 10.38, 15.002], [8.975, 1.193, 18.633], [6.152, 4.188, 17.138]]}, "structure_after_r2SCAN": {"cell_angstrom": [10.5, 10.5, 30.0], "elements": "O O O O O Si Si O Si Si Si Si O O O O O O Si O O O Si O Si Si O Si Si O O O O O O Si O O O O Si O O O O Si Si Si O O O Si Si Si O O O O O O O Si O O O Si O O Si Si O O Hf O O O Hf Hf O O O O Hf O O Hf O O Hf O Hf O O O Hf O O O O O Hf Hf O O O O O O O Hf O O O O O O O Hf Hf Hf Hf O O O O O Hf O O Hf Hf O O Hf Hf O O Hf Hf O Hf Hf O O Po O O O O O Po O O In O O O Po Po O O O Po In O O Po", "tags": "00011101110100101100001110110011101000110001010010101100001001111000111112211211212111211122221112222112222221121112112221112222221211211211122111111111111111111111111", "positions_angstrom": [[0.65, 7.372, 8.927], [7.923, 1.244, 9.156], [8.606, 9.774, 6.143], [2.555, 2.863, 13.553], [2.497, 9.803, 11.724], [8.075, 6.692, 10.216], [7.054, 9.508, 6.586], [6.927, 2.083, 17.068], [7.936, 2.823, 9.507], [5.507, 6.664, 12.116], [3.577, 5.791, 7.518], [1.979, 9.65, 13.292], [9.646, 9.429, 8.451], [1.666, 3.479, 5.591], [8.823, 8.104, 10.377], [0.365, 2.667, 7.689], [9.118, 3.017, 10.561], [1.503, 6.162, 11.106], [6.63, 6.561, 7.321], [2.725, 1.775, 7.212], [2.504, 6.864, 6.919], [7.392, 6.573, 8.766], [2.734, 2.631, 11.963], [1.562, 1.631, 11.429], [9.726, 0.761, 13.918], [6.426, 0.661, 8.893], [5.631, 0.519, 10.275], [9.216, 3.363, 12.124], [10.016, 9.482, 6.882], [9.395, 3.806, 5.818], [9.313, 5.665, 10.499], [6.846, 6.61, 11.224], [5.226, 8.123, 12.72], [0.58, 0.2, 6.699], [6.597, 1.418, 12.524], [1.262, 1.297, 7.702], [8.175, 3.65, 8.131], [7.003, 2.709, 5.892], [6.485, 3.017, 10.321], [4.219, 6.078, 11.28], [0.353, 3.848, 6.542], [1.536, 0.612, 9.131], [5.041, 6.431, 7.61], [4.231, 2.108, 11.682], [3.737, 4.37, 6.772], [7.292, 4.927, 13.972], [5.783, 1.675, 6.201], [3.136, 2.977, 6.207], [9.47, 1.999, 12.939], [4.432, 2.27, 5.474], [2.999, 10.484, 14.212], [7.929, 3.869, 6.545], [2.87, 5.456, 10.59], [1.509, 0.173, 10.711], [6.676, 9.743, 8.158], [6.801, 7.912, 6.416], [5.627, 1.62, 7.836], [6.175, 0.134, 5.759], [5.962, 5.744, 13.424], [0.434, 5.36, 7.159], [0.163, 8.031, 6.466], [10.19, 8.551, 9.648], [0.304, 9.588, 10.714], [7.913, 4.131, 12.677], [1.695, 8.18, 13.938], [0.928, 6.899, 7.372], [2.892, 5.455, 8.949], [7.207, 5.324, 6.434], [5.73, 1.86, 11.235], [10.512, 5.818, 11.648], [2.67, 3.941, 11.06], [6.882, 3.844, 15.071], [10.529, 8.212, 18.871], [1.754, 0.448, 22.267], [10.499, 8.553, 24.278], [4.993, 9.474, 17.992], [7.006, 8.292, 18.23], [3.502, 1.864, 22.751], [5.312, 7.069, 18.84], [3.552, 4.357, 20.424], [7.003, 0.494, 24.222], [1.909, 4.151, 18.497], [10.5, 7.113, 22.754], [8.685, 6.909, 18.54], [10.007, 1.374, 15.404], [8.685, 5.698, 20.135], [5.25, 8.227, 22.464], [3.448, 1.656, 20.662], [1.774, 10.707, 20.149], [7.002, 6.721, 20.717], [5.251, 9.7, 23.852], [8.762, 5.699, 22.268], [3.501, 0.495, 24.224], [8.748, 8.225, 22.466], [3.519, 2.869, 19.035], [6.443, 7.165, 16.493], [9.47, 3.974, 17.311], [6.997, 8.553, 24.28], [5.251, 2.979, 22.46], [7.002, 5.744, 24.223], [5.251, 4.45, 23.851], [1.758, 5.496, 20.161], [10.528, 1.704, 20.592], [10.504, 5.744, 24.228], [3.501, 5.745, 24.225], [3.502, 8.555, 24.278], [8.762, 0.447, 22.268], [1.753, 5.697, 22.268], [10.503, 0.493, 24.225], [3.502, 8.186, 18.83], [1.755, 9.316, 18.622], [8.751, 2.976, 22.465], [3.389, 6.88, 20.519], [3.602, 9.63, 20.301], [7.218, 9.861, 16.85], [1.75, 8.226, 22.467], [3.278, 7.62, 16.798], [10.637, 2.834, 18.842], [3.5, 7.115, 22.753], [6.999, 7.114, 22.754], [1.751, 9.7, 23.853], [1.655, 6.727, 18.516], [4.938, 1.454, 18.608], [4.073, 1.918, 16.15], [5.256, 0.452, 22.267], [10.503, 3.303, 24.275], [8.752, 9.699, 23.853], [6.999, 3.304, 24.277], [1.754, 2.976, 22.464], [1.754, 4.449, 23.852], [8.711, 0.302, 20.127], [3.503, 3.304, 24.277], [1.46, 3.677, 15.962], [5.329, 5.552, 20.098], [7.0, 1.866, 22.752], [10.541, 6.915, 20.556], [4.101, 5.338, 15.76], [8.754, 4.449, 23.852], [5.333, 0.272, 20.181], [7.045, 1.476, 20.639], [5.581, 0.59, 16.814], [10.502, 1.863, 22.751], [5.252, 5.7, 22.266], [10.362, 4.406, 20.057], [4.732, 7.199, 15.45], [4.924, 4.24, 18.307], [1.806, 1.634, 18.609], [6.871, 9.521, 19.941], [10.068, 6.958, 12.651], [8.516, 10.187, 14.075], [6.578, 9.934, 13.182], [0.51, 10.416, 13.419], [8.869, 9.361, 18.616], [2.308, 5.543, 16.81], [10.342, 8.735, 16.559], [0.011, 4.328, 12.363], [10.513, 9.637, 20.39], [10.02, 4.155, 15.407], [10.249, 7.72, 14.648], [0.533, 6.029, 15.575], [8.501, 5.802, 14.67], [7.195, 4.482, 19.49], [2.343, 1.705, 15.241], [9.166, 10.524, 16.808], [5.611, 10.303, 14.811], [9.287, 1.386, 18.418], [6.764, 4.058, 17.279]]}, "run_times": ["melt and quench of 2 cells with the learned potential PET-MAD, 64 runs (167 atoms): 2,156 to 4,934 s each on 4 vCPUs (AMD EPYC, Intel Xeon).", "r²SCAN relaxation, 125 runs (167 atoms): 555 to 2,486 s each on 16 vCPUs (AMD EPYC, Intel Xeon).", "HSE06 single point, 4 runs (167 atoms): 668 to 1,699 s each on 16 vCPUs (AMD EPYC, Intel Xeon)."]}